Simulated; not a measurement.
{"formula": "Rb2Y4Cu4S9", "space_group": "C2/m", "property": "electric field gradients and quadrupole couplings", "method": {"name": "r²SCAN", "program": "dft", "known_error": "In our tests on 74 crystals, 83 quadrupole couplings of various elements lay typically 10% from the measured ones, and within 25% four times in five, though small ones can be far off."}, "notes": ["The gradients are for atoms at rest. Vzz is the tensor's principal value of largest size. A coupling is the size of eQVzz/h, for the isotope's tabulated quadrupole moment Q (Stone, IAEA, INDC(NDS)-0833, 2021). A site's number counts its element's sites in the structure's order.", "The remaining notes are on the crystal's structure and ground state.", "r²SCAN puts Cu's and Ag's filled d levels too high, so such a compound's gap is typically 0.6 to 1.1 eV too narrow, and can close."], "caution": "Some of these results are doubtful; see the notes after them.", "structure": {"cell": {"a": 13.843, "b": 3.953, "c": 15.968, "beta": 109.14}, "sites": [["Rb", "4i", 0.0277, 0, 0.7697], ["Y", "4i", 0.2327, 0, 0.604], ["Y", "4i", 0.3456, 0, 0.9461], ["Cu", "4i", 0.2489, 0, 0.229], ["Cu", "4i", 0.4324, 0, 0.54], ["S", "2a", 0, 0, 0], ["S", "4i", 0.1385, 0, 0.4263], ["S", "4i", 0.2966, 0, 0.1009], ["S", "4i", 0.3418, 0, 0.7772], ["S", "4i", 0.3914, 0, 0.3756]], "relaxed_in": "r²SCAN", "starting_structure": "a guess, made by putting other elements into another crystal's structure, and relaxing or resizing it with learned potentials"}, "values": {"sites": {"Rb": {"Vzz_1e21_V_per_m2": -3.14, "asymmetry": 0.7, "isotope": "87Rb", "quadrupole_coupling_size_MHz": 10.1, "highest_NQR_line_MHz": 5.47}, "Y1": {"Vzz_1e21_V_per_m2": -3.06, "asymmetry": 0.54}, "Y2": {"Vzz_1e21_V_per_m2": 1.21, "asymmetry": 0.71}, "Cu1": {"Vzz_1e21_V_per_m2": -4.24, "asymmetry": 0.99, "isotope": "63Cu", "quadrupole_coupling_size_MHz": 22.5, "highest_NQR_line_MHz": 13.0}, "Cu2": {"Vzz_1e21_V_per_m2": 1.67, "asymmetry": 0.81, "Vzz_axis": "at 64° to its shortest bond (to S)", "isotope": "63Cu", "quadrupole_coupling_size_MHz": 8.86, "highest_NQR_line_MHz": 4.89}, "S1": {"Vzz_1e21_V_per_m2": -2.64, "asymmetry": 0.43, "isotope": "33S", "quadrupole_coupling_size_MHz": 4.43, "highest_NQR_line_MHz": 2.28}, "S2": {"Vzz_1e21_V_per_m2": -5.64, "asymmetry": 0.96, "isotope": "33S", "quadrupole_coupling_size_MHz": 9.47, "highest_NQR_line_MHz": 5.42}, "S3": {"Vzz_1e21_V_per_m2": 3.35, "asymmetry": 0.39, "isotope": "33S", "quadrupole_coupling_size_MHz": 5.62, "highest_NQR_line_MHz": 2.88}, "S4": {"Vzz_1e21_V_per_m2": 4.82, "asymmetry": 0.52, "isotope": "33S", "quadrupole_coupling_size_MHz": 8.09, "highest_NQR_line_MHz": 4.23}, "S5": {"Vzz_1e21_V_per_m2": 9.04, "asymmetry": 0.46, "isotope": "33S", "quadrupole_coupling_size_MHz": 15.2, "highest_NQR_line_MHz": 7.84}}}, "ground_state": {"method": "r²SCAN", "program": "dft", "energy_above_hull_meV_per_atom": 1, "magnetic_order": "none"}, "notes_on_the_results": {"notes": ["By Löwdin's projections, Cu1's d orbitals hold 9.79 electrons, and dxy + dx²−y² − (dxz + dyz)/2 − dz² is −0.01, with z along the axis of Vzz; Cu2's d orbitals hold 9.80 electrons, and dxy + dx²−y² − (dxz + dyz)/2 − dz² is 0.00, with z along the axis of Vzz. These counts move charge from anions to cations, so they compare only between sites with like neighbours, and to about 0.03 electron. A positive imbalance makes Vzz more positive, but uneven p orbitals, which aren't counted, often outweigh it.", "Where the asymmetry is near 1, Vzz's sign and axis say little."]}, "run_times": {"this_property": ["r²SCAN single point with electric field gradients (19 atoms, 120 k-points): 10 s on 16 vCPUs (AMD EPYC).", "r²SCAN single point (19 atoms, 120 k-points): 27 s on 16 vCPUs (Intel Xeon).", "Together these used 9.9 vCPU-minutes."]}}